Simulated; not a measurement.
{"formula": "Ca3Ni6Sb4As2", "space_group": "Immm", "property": "orbital make-up of the electronic states", "method": {"name": "r²SCAN, with Löwdin's projections of the states", "program": "our DFT code", "known_error": "In our tests on 61 crystals, our DFT code and VASP agreed within 0.05 eV on a centre and 1 point on a share nine times in ten, but another choice of orbitals often changes a share by 10 to 60% of itself, and typically moves a centre by 0.1 eV, or by 0.3 for an early metal's d and 0.7 for a metal's p."}, "notes": ["Our DFT code projects the states on free atoms' orbitals, made orthogonal by Löwdin's method, and our own script averages over energy, so counts and shares are approximate.", "A shell's centre is the mean energy of the middle 80% of its filled states, over all its element's atoms, and its marks are the means around their 10% and 90% points. Its count includes its share of the bonds, so a formally empty shell has one too.", "Energies are from the Fermi level, and states are counted down to −12 eV, or −17 for Sb 5s, Sb 5p, As 4s and As 4p. A shell may have gaps between its marks, so its centre is a mean and needn't be a level. Weight in a distant band can pull a mark far out, and the centre too.", "Densities of states are of both spins, and are converged to about 5%, except beside narrow peaks and in dips. Those at the Fermi level are averaged over about 0.1 eV, so beside a steep edge they take in its tail.", "The rest of the states lies in shells that aren't named, such as most elements' outer s, or in no orbital, as between the atoms. Most metals' empty p shells aren't projected on, so their neighbours' counts and shares take in part of that weight.", "The empty d shell of Ca is projected on for the shares, and not for the counts.", "The d shell of Ca is wide enough to take in part of the neighbours' states, so its weight at the Fermi level can be too high.", "These states are calculated without spin–orbit coupling, which would split Sb 5p."], "values": {"filled_shells": {"Ni 3d": {"electrons_per_atom": 9.0, "centre_eV": -1.97, "lower_mark_eV": -3.6, "upper_mark_eV": -0.8}, "Sb 5s": {"electrons_per_atom": 1.7, "centre_eV": -10.23, "lower_mark_eV": -11.6, "upper_mark_eV": -5.5}, "Sb 5p": {"electrons_per_atom": 3.9, "centre_eV": -3.81, "lower_mark_eV": -6.1, "upper_mark_eV": -1.0}, "As 4s": {"electrons_per_atom": 1.7, "centre_eV": -12.21, "lower_mark_eV": -13.5, "upper_mark_eV": -7.2}, "As 4p": {"electrons_per_atom": 4.0, "centre_eV": -4.52, "lower_mark_eV": -6.4, "upper_mark_eV": -1.6}}, "states_at_the_fermi_level_per_eV_per_atom": 0.48, "mean_states_per_eV_per_atom_in_ranges_from_the_fermi_level": {"−1.5 to 0 eV": 0.86, "−0.3 to 0 eV": 0.57, "0 to 0.3 eV": 0.4, "0 to 1.5 eV": 0.37}, "shares_at_the_fermi_level_percent": {"Ni 3d": 51, "Sb 5p": 19, "Ca 3d": 12, "As 4p": 8, "Sb 5s": 2, "As 4s": 1, "the rest": 7}, "states_at_the_fermi_level_per_eV_per_atom_of_its_element": {"Ca 3d": 0.28, "Ni 3d": 0.62, "Sb 5s": 0.042, "Sb 5p": 0.34, "As 4s": 0.03, "As 4p": 0.29}}, "structure": {"cell": {"a": 4.22, "b": 10.468, "c": 12.795}, "sites": [["Ca", "2a", 0, 0, 0], ["Ca", "4i", 0, 0, 0.3391], ["Ni", "4h", 0, 0.2291, 0.5], ["Ni", "8l", 0, 0.2614, 0.1484], ["Sb", "8l", 0, 0.3593, 0.3299], ["As", "4g", 0, 0.3772, 0]], "relaxed_in": "r²SCAN", "starting_structure": "a calculated one, made by putting other elements into a structure from the Materials Project or the Crystallography Open Database and relaxing it with the learned potential PET-OMat"}, "ground_state": {"method": "r²SCAN", "program": "our DFT code", "energy_above_hull_meV_per_atom": 33, "magnetic_order": "none"}, "notes_on_the_results": {"notes": ["Within 1.5 eV of the Fermi level the density of states, per eV and atom and averaged over about 0.1 eV, is highest (1.42) at the lower end of that range. Within 1.5 eV of the Fermi level it is lowest (0.31) at +0.65 eV."]}, "run_times": {"this_property": ["Our DFT code, r²SCAN single point with density of states, 2 runs (15 atoms, 9×9×9 k-mesh, 17×17×17 k-mesh for the density of states): 2.2 to 3.5 min each on 16 vCPUs (AMD EPYC).", "Of these, the runs added for the analysis of the shells (methods run: r²SCAN) used 56 vCPU-minutes.", "Of these, the runs added for the analysis of the Fermi level (methods run: r²SCAN) used 35 vCPU-minutes.", "A calculation may also rest on runs that weren't added for it."]}}